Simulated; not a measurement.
{"formula": "VCrGa", "space_group": "I4mm", "property": "Bader charges", "method": {"name": "r²SCAN, with Bader's analysis of the density", "program": "our DFT code", "known_error": "In our tests on over 100 crystals, our DFT code's and VASP's mean charges of an element differed by 0.01 e in the median, and by about 0.3 e at most, in perchlorates, where our DFT code's match a calculation with all the electrons."}, "notes": ["A Bader charge is not an oxidation state: in a salt it's usually smaller, and in an alloy it also counts how the atoms share the space.", "Our own script averages the atoms' charges, and gives any maximum of the density on a bond between two like atoms of a non-metal or metalloid to those atoms.", "The remaining notes are on the crystal's structure and ground state.", "r²SCAN can choose the wrong magnetic order, or give one to a crystal that really has none."], "caution": "The crystal's structure or ground state is in some doubt; see the notes after the results.", "values": {"mean_charges_e": {"V": 0.56, "Cr": -0.01, "Ga": -0.55}, "mean_basin_volumes_Å3": {"V": 11.8, "Cr": 13.5, "Ga": 16.1}}, "structure": {"cell": {"a": 3.143, "c": 8.374}, "sites": [["V", "2a", 0, 0, 0], ["Cr", "2a", 0, 0, 0.3507], ["Ga", "2a", 0, 0, 0.6781]], "relaxed_in": "r²SCAN", "starting_structure": "a calculated one from the Alexandria database"}, "ground_state": {"method": "r²SCAN", "program": "our DFT code", "energy_above_hull_meV_per_atom": 0, "magnetic_order": "ferrimagnetic"}, "notes_on_the_results": {"notes": ["The remaining notes are on the crystal's structure and ground state.", "Calculated moments can open a gap as narrow as this crystal's in one that is really a metal, as r²SCAN's do in TaSe₂, though a real gap may also be wider."]}, "run_times": {"this_property": ["Our DFT code, r²SCAN single point with Bader charges (3 atoms, 864 k-points, spin-polarised): 29 s on 4 vCPUs (AMD EPYC)."]}}